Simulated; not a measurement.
{"formula": "Pd7ZnP2", "space_group": "I4/mmm", "property": "Bader charges", "method": {"name": "r²SCAN, with Bader's analysis of the density", "program": "our DFT code", "known_error": "In our tests on over 100 crystals, our DFT code's and VASP's mean charges of an element differed by 0.01 e in the median, and by about 0.3 e at most, in perchlorates, where our DFT code's match a calculation with all the electrons."}, "notes": ["Sites are numbered by element in the order of the structure's list, and are given only where an element's atoms differ by 0.05 e or more.", "A Bader charge is not an oxidation state: in a salt it's usually smaller, and in an alloy it also counts how the atoms share the space.", "Our own script averages the atoms' charges, and gives any maximum of the density on a bond between two like atoms of a non-metal or metalloid to those atoms.", "Electrons between the atoms, as in an electride, count as an atom's unless the density has a maximum there."], "structure": {"cell": {"a": 3.931, "c": 19.288}, "sites": [["Pd", "2a", 0, 0, 0], ["Pd", "4d", 0, 0.5, 0.25], ["Pd", "8g", 0, 0.5, 0.1024], ["Zn", "2b", 0, 0, 0.5], ["P", "4e", 0, 0, 0.1698]], "relaxed_in": "r²SCAN", "starting_structure": "a calculated one from the Alexandria database"}, "values": {"mean_charges_e": {"Pd": -0.09, "Zn": 0.56, "P": 0.05}, "charges_of_unlike_sites_e": {"Pd1": -0.26, "Pd2": 0.05, "Pd3": -0.12}, "mean_basin_volumes_Å3": {"Pd": 16.0, "Zn": 11.7, "P": 12.6}}, "ground_state": {"method": "r²SCAN", "program": "our DFT code", "energy_above_hull_meV_per_atom": 28, "magnetic_order": "none"}, "run_times": {"this_property": ["Our DFT code, r²SCAN single point with Bader charges (10 atoms, 675 k-points): 29 s on 4 vCPUs (AMD EPYC)."]}}